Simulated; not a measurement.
{"formula": "AcIBr2", "space_group": "Cmcm", "property": "band gap", "method": {"name": "HSE06, without phonons or spin–orbit coupling, but for the values that name the coupling", "program": "dft", "known_error": "In our tests on 150 semiconductors to which it gave 1 to 4 eV, HSE06 missed the measured gap by 0.3 eV on average, and was up to about 1 eV too narrow in ionic ones."}, "notes": ["HSE06's band edges were sought on its k-mesh, at points where the ground state's bands lie at or near their edges, and where its own levels pointed to a narrower gap. So a place that symmetry doesn't fix is usually taken from those bands, and is only rough.", "The change that spin–orbit coupling makes to the gap is from HSE06 made self-consistent with it.", "In our tests on 16 gaps under 4 eV, HSE06 with the coupling was 0.2 eV narrower than measured on average, and it can be 1 eV narrower in an ionic crystal.", "Coordinates of k are in the reciprocal axes of the conventional cell."], "caution": "The crystal's structure or ground state is in some doubt; see the notes after the results.", "values": {"band_gap_eV": 3.8, "gap_type": "indirect", "valence_top_at": "Γ", "conduction_bottom_at": "zone-boundary point k = (0, 1, 0)", "least_direct_gap_eV": 4.01, "least_direct_gap_at": "near k = (0, 0.96, 0)", "band_gap_with_spin_orbit_eV": 3.55, "least_direct_gap_with_spin_orbit_eV": 3.91}, "structure": {"cell": {"a": 4.768, "b": 12.095, "c": 9.397}, "sites": [["Ac", "4c", 0, 0.2619, 0.25], ["I", "4c", 0, 0.5589, 0.25], ["Br", "8f", 0, 0.148, 0.5595]], "relaxed_in": "r²SCAN+rVV10", "starting_structure": "a calculated one from the Alexandria database"}, "ground_state": {"method": "r²SCAN+rVV10", "program": "dft", "energy_above_hull_meV_per_atom": 5, "band_gap_eV": 3.28, "band_gap_with_spin_orbit_eV": 3.07, "magnetic_order": "none"}, "notes_on_the_results": {"notes": ["The remaining notes are on the crystal's structure and ground state.", "The crystal's relaxation moved far from the starting structure.", "The crystal's strongest bonds, judged by their lengths, formed layers before its relaxation, and now form a three-dimensional network."]}, "run_times": {"this_property": ["HSE06 single point with band energies, 2 runs (8 atoms, 24 k-points): 24 s (bands at 1 k-point) and 32 s (bands at 4 k-points) on 16 vCPUs (Intel Xeon).", "HSE06+SOC single point with band energies (8 atoms, 24 k-points, bands at 1 k-point): 7.8 min on 32 vCPUs (Intel Xeon).", "Together these used 4.4 vCPU-hours."]}}